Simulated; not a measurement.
{"formula": "Ti3Hg", "space_group": "Pm-3n", "property": "optical response and colour of a metal", "method": {"name": "r²SCAN", "program": "dft", "known_error": "In our tests on 21 metals, its reflectance near 633 nm missed the measured one by 4 percentage points in the median, but by 19 to 28 in copper, TiN and AuAl₂, and in an earlier test by 38 in VN."}, "notes": ["The spectrum is that of independent particles, without local fields or spin–orbit coupling. The free electrons' damping isn't calculated, but taken as 0.1 eV. The transitions between bands are smeared by 0.1 eV, and their lifetimes, which would smooth peaks and dips, are left out.", "A reflectance is a flat surface's at normal incidence, and the colour is that of its mirror reflection in daylight. They and ε are means over polarisations. The film is free-standing and has that mean ε, and the sunlight is AM1.5G. The sphere is far smaller than the wavelength, and a value for a range is a mean over photon energy.", "These are the figures of the magnetic order that is given, and can change much with that order. The plasma energy and colour can be far off if the moments are false. Its magnetic order, with its orbitals, has less symmetry than the structure, and so adds to any difference between polarisations. Domains, or warmth, would average that part out.", "The lowest plasmon is taken as the first energy at which ε₁ rises through zero with an ε₂ under 2, or under 5 if that zero is sharp. The strongest peak of energy loss can lie far higher."], "caution": "The crystal's structure or ground state is in some doubt; see the notes after the results.", "values": {"unscreened_plasma_energy_of_free_electrons_eV": 2.25, "lowest_plasmon_eV": 6.56, "interband_onset_eV": null, "reflectance_percent": {"450 nm": 51, "550 nm": 62, "633 nm": 64, "650 nm": 64}, "permittivity_at_633_nm": {"ε1": -8.6, "ε2": 21}, "interband_ε2": {"0.5 eV": 76, "0.75 eV": 68, "1 eV": 58, "1.25 eV": 51, "1.5 eV": 38, "2 eV": 21, "3 eV": 12, "5 eV": 6.5}, "plasmonic_quality_−ε1/ε2_at_633_nm": 0.41, "colour_CIELAB": {"L*": 82, "a*": 0, "b*": 9, "C*": 9}, "sunlight_absorbed_by_an_opaque_piece_percent": 37, "daylight_through_a_10_nm_film_percent": 25, "width_of_hyperbolic_range_eV": null, "absorption_of_a_small_sphere_in_water_um2_per_um3": {"400 to 700 nm": 18, "700 to 1350 nm": 3.4}, "mean_interband_ε2_from_800_to_2500_nm": 58}, "structure": {"cell": {"a": 5.175}, "sites": [["Ti", "6c", 0.25, 0, 0.5], ["Hg", "2a", 0, 0, 0]], "relaxed_in": "r²SCAN", "starting_structure": "a measured one from the Crystallography Open Database"}, "ground_state": {"method": "r²SCAN", "program": "dft", "energy_above_hull_meV_per_atom": 0, "magnetic_order": "antiferromagnetic"}, "notes_on_the_results": {"notes": ["The free electrons' plasma energy is 2.25 eV (2.4 along a, 2.2 along c and 2.2 along b). The mean ε₁ first rises through zero at 0.20 eV, but with an ε₂ of 139 that is too damped to count as a plasmon. The lowest zero that is sharp, or has little loss, is the plasmon at 6.56 eV.", "Up to 8 eV, the mean ε₂ of the transitions between bands has a local peak of 7.1 at 7.0 eV. It is already over 1 at 0.3 eV, the lowest energy that is looked at, so no onset is given. A clear window, in which it stays under 1 just above the plasmon, is looked for only where the plasmon lies under 5 eV.", "The absorption of a small sphere of it in water has no strong, clear peak between 0.5 and 5 eV, but rises to 83 μm² per μm³ by 5 eV. The sphere's plasmon needs ε₁ near −3.5 and a small ε₂.", "From 0.97 eV to 1.24 eV, ε₁ is negative for one polarisation and positive for another. But to count as hyperbolic it has to be larger in size than ε₂ in both, and no such range is 0.05 eV wide. Within that stretch it comes nearest at 1.13 eV, where ε is −5.9 + 55i along a and 5.6 + 54i along b.", "The order of its spins splits polarisations that the structure makes alike, so its contrast between polarisations and any hyperbolic range may owe something to that order, and aren't given as values.", "The remaining notes are on the crystal's structure and ground state.", "DFT often gives a metal weak moments that the real one lacks, so this one's may not be real."]}, "run_times": {"this_property": ["r²SCAN single point with independent-particle optics (16 atoms, 432 k-points, 142 empty bands, spin-polarised): 72 min on 16 vCPUs (Intel Xeon)."]}}